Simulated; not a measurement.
{"formula": "Fe2VSe4", "space_group": "Cm", "property": "effective masses", "method": {"name": "r²SCAN without spin–orbit coupling or phonons, as the bare bands' conductivity masses, averaged over each edge's carriers at 300 K", "program": "The DFT code and BoltzTraP2 26.3.1", "known_error": "Our tests don't cover masses that fail their checks, or that are from a gap under 0.1 eV."}, "notes": ["Carrier masses, by BoltzTraP2 on the DFT code's bands in r²SCAN without spin–orbit coupling, whose gap is 0.09 eV. They are averaged over the carriers in all of a band edge's valleys at 300 K, with one relaxation time. The figures in these notes are only a guide, and aren't given as values.", "The remaining notes are on the crystal's structure and ground state.", "r²SCAN's large moments can open a gap in a chalcogenide or pnictide of Fe, Co or Ni that is really a metal, as FeSe is, though a real gap may also be over twice as wide.", "r²SCAN can choose the wrong magnetic order, or give one to a crystal that really has none."], "caution": "Some of these results are doubtful; see the notes after them.", "structure": {"cell": {"a": 13.228, "b": 3.636, "c": 6.335, "beta": 117.88}, "sites": [["Fe", "2a", 0, 0, 0], ["Fe", "2a", 0.2581, 0, 0.3185], ["V", "2a", 0.5026, 0, 0.5976], ["Se", "2a", 0.1387, 0, 0.8535], ["Se", "2a", 0.3677, 0, 0.7668], ["Se", "2a", 0.6174, 0, 0.3325], ["Se", "2a", 0.8871, 0, 0.2816]], "relaxed_in": "r²SCAN", "starting_structure": "a calculated one from the Materials Project"}, "values": {"electron_mass_mₑ": null, "hole_mass_mₑ": null}, "ground_state": {"method": "r²SCAN", "program": "dft", "energy_above_hull_meV_per_atom": 66, "magnetic_order": "antiferromagnetic"}, "notes_on_the_results": {"notes": ["Electrons: 0.91 mₑ along b, 6.75 at 3° from a and 38.1 at 3° from the normal to the ab plane, with a harmonic mean of 2.36. Their density-of-states mass, with all bands and valleys, is 5.35 mₑ. At the edge's own wavevector, the next band of its spin lies 0.24 eV higher. Among the states within 0.1 eV of the edge, that vertical distance falls to about 0.09 eV.", "Holes: 0.60 mₑ along a, 0.85 along b and 2.36 normal to the ab plane, with a harmonic mean of 0.92. Their density-of-states mass, with all bands and valleys, is 1.54 mₑ. At the edge's own wavevector, the next band of its spin lies 0.45 eV lower. Among the states within 0.1 eV of the edge, that vertical distance falls to about 0.06 eV.", "The magnetic cell is twice as large as the crystal's primitive cell. That folds the bands, so the next band can be the same one, brought from another wavevector.", "With a gap under 0.1 eV the masses are unsure, since a slight error in the levels could close it, or change a light mass greatly."]}, "run_times": {"this_property": ["r²SCAN single point with band energies, 7 runs (14 atoms, 384 k-points, spin-polarised): from 49 s (bands at 2 k-points) to 2.9 min (bands at 255 k-points) on 16 vCPUs (Intel Xeon), summing to 13 min.", "BoltzTraP2, band interpolation and Boltzmann transport (14 atoms, 16 bands, 628 irreducible k-points): 31 s on 4 vCPUs (AMD EPYC).", "Together these used 3.4 vCPU-hours."]}}